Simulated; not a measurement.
{"step": "SiCl2CH3* → CH3* + SiCl2*", "face": "ZrSi₂(021)", "about": "Part of a network of reactions for the thermal atomic layer deposition of ZrSi2 on itself. The slab was cut from the crystal at rev-vdW-DF2's lattice (a = 3.698, b = 14.789, c = 3.674 Å), and is 8.9 Å thick, with its lowest 56% of atoms held and Si outermost. In rev-vdW-DF2 it had the lowest surface energy, by only 2.8%, of 36 endings of 9 low-index faces that aren't polar, each in its smallest cell, at chemical potentials midway between those of the film's equilibria with its two neighbouring solids. In rev-vdW-DF2's tests of this slab with Cl, CO and an adatom, a finer k-mesh than the energies' moved an energy of adsorption by up to 0.02 eV (1.3%), a wider cell (where the site was the same) by 0.03 eV (2.3%), and more held layers by 0.10 eV (7.1%), where the percentages are of those energies' mean size. By rev-vdW-DF2's static energies this ending would take up more Si even at the film's Si-poor limit, so a lone fragment here binds to a face that would probably be partly covered.", "method": "Plane-wave PAW DFT in our DFT code. rev-vdW-DF2 made the structures and vibrations, from starts that learned potentials proposed, and r²SCAN+rVV10, optB88-vdW and RPBE are single points on those structures. optB88-vdW is close kin to rev-vdW-DF2, so their agreement shows little, and RPBE has no dispersion, so it binds large fragments too weakly. A star marks what is adsorbed. Each fragment is alone in its cell on a clean face, where a film that grows is crowded and rough. Energies are electronic, with no zero-point energy unless they say so. The slab is Zr18Si36, with its lowest 30 atoms held, in a cell of 0.92 nm² by 25 Å, with a dipole correction. Its k-mesh is 2×2 shifted for structures and 3×3 for energies, which are extrapolated from a Gaussian smearing of 0.2 eV. Each energy had a search for lower electronic states. rev-vdW-DF2's also tested for a magnet, and the other methods have spin only where it found one. Wavenumbers are with the slab held still, so by the reduced mass the stretch of a bond to one of its atoms is too low, by up to about half where that atom is much the lighter. Reactants and products are each at their lowest found, and apart, from runs that aren't among those timed here. Atoms count as bonded within 1.22 times the sum of their covalent radii plus 0.1 Å, and hollows of different stacking aren't told apart.", "search": "The learned potential PET-MAD began 18 scans and 40 guesses with the bonds half made, and refined the lowest, which it also tried at 24 other places. Another learned potential climbed from 32 copies of the lowest tops. DFT tried 4 of the lowest paths, and a lower one may exist. Moves between sites and conformers are taken to be faster than the step. One calculator jumped between all these structures, which is the likely cause of any warning on its trajectory's energy.", "known_errors": ["Against 15 barriers of small molecules on Ru, Rh, Ir and NiAl, derived from measurements (three are those of functionals that match molecular beams, one of them RPBE), the mean absolute error was 0.41 eV (46% of the mean size) in rev-vdW-DF2, 0.50 (55%) in r²SCAN+rVV10, 0.35 (39%) in optB88-vdW and 0.16 (18%) in RPBE. On average rev-vdW-DF2 put the 7 from the gas 0.56 eV (77%) too low, the 5 splittings on the surface 0.29 eV (31%) too low and the 3 recombinations 0.28 eV (22%) too high. In rev-vdW-DF2, 29 differences between them of over 0.2 eV (0.87 on average) were 58% off, and 86% had the right sign. So rev-vdW-DF2 missed our pass mark (0.2 eV and 25%, with differences under 50% off and 85% right in sign). RPBE met it. Trends between faces are barely tested. No measured case had a halogen, a precursor or a large ligand, or was on Mo or a silicide.", "A random 162 steps were searched again on PET-MAD alone, about three times as hard and from another seed. In rev-vdW-DF2 its top was over 0.1 eV lower (about 14% of a typical barrier) in 24, and that much higher in 11. Only 10 of the lower ones were converged saddles that lead to the products, and those were at most 0.5 eV lower.", "As a test of the program alone, VASP made r²SCAN+rVV10 single points on the same structures for 1099 steps of smaller fragments without spin. Its barriers differed from our DFT code's by a mean 0.004 eV (0.6% of their mean size), and by at most 0.03."], "outcome": "The top is a saddle that was converged on DFT's forces, with a negative curvature along its mode. DFT relaxations from its two sides gave the structures before and after it. Those could stop at 0.05 eV/Å, so either may be a shelf and no true minimum.", "top_above_the_reactants_eV": {"rev-vdW-DF2": 1.55, "r²SCAN+rVV10": 1.71, "optB88-vdW": 1.69, "RPBE": 1.82, "range": "0.27 eV, 16% of their mean size (0.16 eV without RPBE)"}, "reaction_energy_eV": {"rev-vdW-DF2": -0.24, "r²SCAN+rVV10": -0.32, "optB88-vdW": -0.14, "RPBE": -0.22, "range": "0.18 eV, 78% of their mean size (0.18 eV without RPBE)", "signs": "agree"}, "rates": {"about": "By transition-state theory, at kT/h over the highest in free energy of the top and the two sides, with no tunnelling, diffusion or count of equivalent paths. Where two fragments meet, a constant is per site, and is to be multiplied by both coverages. The adsorbate's atoms vibrate harmonically on a rigid slab, with imaginary modes and those under 50 cm⁻¹ raised to that, which understates the entropy of what is loosely bound.", "°C": [200, 300, 400], "forward": {"rev-vdW-DF2_zero_point_change_to_the_top_eV": -0.07, "rev-vdW-DF2_prefactor_over_the_top_at_300_°C_per_s": "1.6e+12", "log10_rate_constant_per_s": {"rev-vdW-DF2": [-3.6, -0.8, 1.2], "r²SCAN+rVV10": [-5.3, -2.2, -0.1], "optB88-vdW": [-5.1, -2.1, 0.1], "RPBE": [-6.5, -3.2, -0.9], "range": [2.9, 2.4, 2.1], "range_without_RPBE": [1.7, 1.4, 1.3]}}, "backward": {"rev-vdW-DF2_zero_point_change_to_the_top_eV": -0.04, "rev-vdW-DF2_prefactor_over_the_top_at_300_°C_per_s": "2.2e+12", "log10_rate_constant_per_s": {"rev-vdW-DF2": [-6.3, -3.0, -0.7], "r²SCAN+rVV10": [-8.9, -5.2, -2.6], "optB88-vdW": [-6.8, -3.5, -1.1], "RPBE": [-9.1, -5.3, -2.7], "range": [2.8, 2.3, 2.0], "range_without_RPBE": [2.6, 2.2, 1.9]}}}, "in_rev-vdW-DF2": {"apart": {"SiCl2CH3*": "Si to 1 Si; Cl to 1 Zr", "CH3*": "C to 1 Si and 1 Zr; H to 1 Zr", "SiCl2*": "Si to 2 Si and 1 Zr"}, "along_the_path": {"before": {"eV_against_the_top_on_the_structures_mesh": -1.41, "parting_C1–Si5_Å": 1.86, "bonded": "Si to 1 Si; Cl to 1 Zr"}, "top": {"eV_against_the_top_on_the_structures_mesh": 0.0, "parting_C1–Si5_Å": 2.11, "bonded": "C to 1 Si; Si to 1 Si and 1 Zr; Cl to 1 Zr"}, "after": {"eV_against_the_top_on_the_structures_mesh": -1.17, "parting_C1–Si5_Å": 3.27, "bonded": "C to 1 Si and 1 Zr; Si to 2 Si and 1 Zr; Cl to 1 Zr"}}, "at_the_top": {"bonds_to_the_slab_Å": {"C1–Si(s)": [2.33], "Si5–Si(s)": [2.46], "Si5–Zr(s)": [2.75], "Cl6–Zr(s)": [2.88]}, "own_bonds_Å": {"C1–H2": 1.11, "C1–H3": 1.11, "C1–H4": 1.11, "C1–Si5": 2.11, "Si5–Cl6": 2.25, "Si5–Cl7": 2.1}, "bader_charge_e": -0.65, "bader_charges_e": {"C1": -0.72, "H2": 0.1, "H3": 0.03, "H4": 0.02, "Si5": 1.36, "Cl6": -0.71, "Cl7": -0.72}, "work_function_eV": {"clean": 4.95, "with_it": 4.91}, "d_band_centre_of_the_bonded_atoms_when_clean_eV": 1.29, "largest_move_of_a_slab_atom_Å": 0.52, "wavenumbers_cm-1": "181i 45 72 101 118 145 181 192 249 272 326 379 484 581 712 1158 1378 1381 2808 2894 2927", "structure_Å": "C1 0.00 0.00 1.22; H2 0.13 0.00 2.32; H3 0.20 1.07 0.98; H4 -1.05 -0.30 1.04; Si5 1.39 -1.59 1.15; Cl6 2.99 -0.09 1.61; Cl7 1.05 -2.40 3.06; Si(s) 0.86 -0.38 -0.92; Zr(s) 1.50 -3.01 -1.21; Zr(s) 3.57 0.06 -1.21"}}, "run_times": ["a search for a fragment's poses with the learned potential PET-MAD (61 atoms): 218 s on 16 vCPUs (AMD EPYC).", "a search for a step's saddles with the learned potential PET-MAD (61 atoms): 604 s on 16 vCPUs (Intel Xeon).", "rev-vdW-DF2 search for a saddle and its ends in our DFT code, with the learned potential PET-MAD choosing the steps, 2 runs (61 atoms): 418 to 935 s each on 16 vCPUs (AMD EPYC, Intel Xeon).", "rev-vdW-DF2 relaxation of a slab in our DFT code (54 atoms): 18 s on 16 vCPUs (AMD EPYC).", "rev-vdW-DF2 single point on a slab in our DFT code, with a search for lower electronic states, 3 runs (54 to 61 atoms): 11 to 486 s each on 16 vCPUs (AMD EPYC, Intel Xeon).", "r²SCAN+rVV10 single point on a slab in our DFT code, with a search for lower electronic states, 2 runs (54 to 61 atoms): 59 to 105 s each on 16 vCPUs (AMD EPYC, Intel Xeon).", "optB88-vdW single point on a slab in our DFT code, with a search for lower electronic states, 2 runs (54 to 61 atoms): 40 to 50 s each on 16 vCPUs (AMD EPYC, Intel Xeon).", "RPBE single point on a slab in our DFT code, with a search for lower electronic states, 2 runs (54 to 61 atoms): 16 to 23 s each on 16 vCPUs (AMD EPYC).", "searches for saddles and their ends with a learned potential, and not DFT (61 atoms): 14 s on one shared H100.", "rev-vdW-DF2 force constants of an adsorbate by finite differences in our DFT code, 2 runs (61 atoms): 115 to 249 s each on 16 vCPUs (AMD EPYC, Intel Xeon)."]}